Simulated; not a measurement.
{"formula": "BaErCuSe3", "space_group": "Cmcm", "property": "lattice thermal conductivity", "of": {"temperature_K": 300}, "method": {"name": "the phonons' Boltzmann equation with three-phonon, four-phonon and isotope scattering, and wave-like tunnelling between branches, on forces from r²SCAN+rVV10", "program": "Our DFT code, phono3py 4.13 and FourPhonon 1.3, with our own scripts for the force constants", "known_error": "In our test of r²SCAN near 300 K on 44 crystals that are bonded in three dimensions, it lay typically 13% above single crystals' measured values and 50% above polycrystals', and one in ten was off by a factor of 2."}, "notes": ["The crystal is taken as perfectly ordered, and any mixing of its elements on one kind of site, as in a solid solution, would usually lower the conductivity, and greatly if their masses differ widely.", "The conductivity is a mean over directions, for the perfect lattice as it is at 0 K, whether or not that survives to this temperature.", "The force constants were fitted to the forces in 118 randomly displaced supercells, with Born charges found by perturbation theory in our DFT code with r²SCAN.", "The strongest bonds set the cubic forces' share, which says little of a loosely held atom.", "The carriers' medians are weighted by the heat that each mode carries, and that of the free path needn't be the product of the other two. These medians follow whichever modes still carry the heat, so more scattering can raise them.", "The carriers' speed along a direction is only its part that way, and the figures that name no direction are of the mean.", "Branches are counted from the lowest at each wavevector.", "The phonons' mesh has 750 wavevectors, and a listed mode's share of the heat is that of all its equivalent wavevectors together. The modes nearest Γ also stand for the longer waves that the mesh misses, so their shares, and those of the lowest frequencies, depend on the mesh.", "Tunnelling between branches is in the conductivity, and is left out of the shares of the heat and of the medians.", "The 4f levels of Er, which scatter phonons and hold heat in a real crystal, are left out.", "An element's sites are numbered in the order in which the structure lists them.", "Wavevectors q are in the reciprocal axes of the conventional cell. After ≡ comes the shortest equivalent one.", "Our tests of these vibrations against measurement had no crystal with a partly filled 4f shell in the core.", "The remaining notes are on the crystal's structure and ground state.", "Er is calculated as trivalent, with its 4f electrons held in the core, so their moment and levels are left out. Its PAW file is pslibrary's, regenerated with an added f projector that was set by agreement with VASP.", "r²SCAN+rVV10 puts Cu's and Ag's filled d levels too high, so such a compound's gap is typically 0.6 to 1.1 eV too narrow, and can close."], "values": {"conductivity_W_per_m_K": 2.4, "conductivity_by_axis_W_per_m_K": {"a": 3.6, "b": 1.6, "c": 1.9}, "isotopically_pure_conductivity_W_per_m_K": 2.4, "conductivity_in_100_nm_grains_W_per_m_K": 1.7, "conductivity_by_axis_within_one_100_nm_grain_W_per_m_K": {"a": 2.6, "b": 1.0, "c": 1.4}, "frequency_below_which_heat_is_carried_in_100_nm_grains_cm-1": {"50%": 49, "90%": 112}, "percent_of_heat_by_the_lowest_three_branches_in_100_nm_grains": 56, "lattice_thermal_diffusivity_mm2_per_s": 1.5, "isochoric_heat_capacity_MJ_per_m3_K": 1.6, "heat_carriers": {"median_free_path_nm": 26, "median_speed_km_per_s": 1.8, "median_lifetime_ps": 14, "percent_of_heat_capacity_that_carries_half_the_heat": 1.3}, "heat_carriers_along_the_best_direction": {"median_speed_km_per_s": 1.6, "median_lifetime_ps": 13, "percent_of_heat_capacity_that_carries_half_the_heat": 0.99}, "heat_carriers_along_the_worst_direction": {"median_speed_km_per_s": 1.5, "median_lifetime_ps": 20, "percent_of_heat_capacity_that_carries_half_the_heat": 0.24}, "frequency_below_which_heat_is_carried_cm-1": {"50%": 42, "90%": 99}, "percent_of_heat_by_frequency_cm-1": {"0 to 20": 14, "20 to 40": 33, "40 to 60": 26, "60 to 80": 13, "80 to 100": 3, "100 to 120": 4, "120 to 140": 3, "over 140": 3}, "percent_of_heat_by_branch": {"1": 18, "2": 21, "3": 26, "4": 6, "5": 8, "6": 2, "7 to 36": 18}, "modes_that_carry_the_most_heat": [{"branch": 3, "at": "q = (0, 1/5, 0)", "equivalent_wavevectors": 2, "frequency_cm-1": 16, "speed_km_per_s": 3.4, "lifetime_ps": 120, "percent_of_heat": 3.5}, {"branch": 3, "at": "q = (1/15, 0, 0)", "equivalent_wavevectors": 2, "frequency_cm-1": 22, "speed_km_per_s": 4.0, "lifetime_ps": 63, "percent_of_heat": 3.0}, {"branch": 2, "at": "q = (1/15, 1/5, 0)", "equivalent_wavevectors": 4, "frequency_cm-1": 15, "speed_km_per_s": 2.0, "lifetime_ps": 110, "percent_of_heat": 2.3}, {"branch": 3, "at": "q = (1/15, 1/5, 0)", "equivalent_wavevectors": 4, "frequency_cm-1": 29, "speed_km_per_s": 4.0, "lifetime_ps": 28, "percent_of_heat": 2.1}, {"branch": 3, "at": "q = (1/15, 1/5, 1/5)", "equivalent_wavevectors": 8, "frequency_cm-1": 35, "speed_km_per_s": 3.4, "lifetime_ps": 16, "percent_of_heat": 1.8}, {"branch": 3, "at": "q = (1/15, 0, 1/5)", "equivalent_wavevectors": 4, "frequency_cm-1": 32, "speed_km_per_s": 3.6, "lifetime_ps": 25, "percent_of_heat": 1.8}, {"branch": 3, "at": "q = (0, 0, 1/5)", "equivalent_wavevectors": 2, "frequency_cm-1": 26, "speed_km_per_s": 3.6, "lifetime_ps": 30, "percent_of_heat": 1.5}, {"branch": 2, "at": "q = (1/15, 0, 1/5)", "equivalent_wavevectors": 4, "frequency_cm-1": 21, "speed_km_per_s": 2.4, "lifetime_ps": 42, "percent_of_heat": 1.3}], "heat_capacity_weighted_anharmonic_linewidth_percent_of_frequency": 2.1, "cubic_forces_at_classical_thermal_displacements_percent_of_harmonic": 20, "four_phonon_percent_of_heat_carrying_phonons_scattering": 9, "tunnelling_percent_of_conductivity": 5}, "structure": {"cell": {"a": 4.121, "b": 13.897, "c": 10.49}, "sites": [["Ba", "4c", 0, 0.2536, 0.25], ["Er", "4a", 0, 0, 0], ["Cu", "4c", 0, 0.5329, 0.25], ["Se", "4c", 0, 0.9325, 0.25], ["Se", "8f", 0, 0.366, 0.5594]], "relaxed_in": "r²SCAN+rVV10", "starting_structure": "a calculated one from the Open Quantum Materials Database"}, "ground_state": {"method": "r²SCAN+rVV10", "program": "our DFT code", "energy_above_hull_meV_per_atom": 0, "magnetic_order_without_4f_moments": "none"}, "notes_on_the_results": {"notes": ["The conductivity would be 11% higher without four-phonon scattering, and 1% lower in the relaxation-time approximation.", "Our own correction for the longest sound waves, which phono3py's mesh samples poorly, gives 10% of the conductivity.", "The grains' walls are taken to scatter every phonon. The conductivity in grains includes 0.12 W/(m K) of tunnelling, which was calculated again with the walls' scattering added to the modes' widths. The values by axis within one grain include tunnelling.", "Tunnelling isn't calculated again for the mean values without four-phonon scattering and with one isotope of each element, but is held at 0.11 W/(m K).", "By the fitted force constants, the lowest optical mode at Γ is 48 cm⁻¹, with 37% of its kinetic energy on Er, 32% on Ba and 29% on Se (22% on Se2); and the lowest mode of the waves that double the cell, at the zone-boundary point q = (1, 0, 0) ≡ (0, 1, 0), is 25 cm⁻¹, moving the atoms mostly along c, with 36% of its kinetic energy on Er, 36% on Se (25% on Se2 and 11% on Se1) and 22% on Ba. Under 40 cm⁻¹ the fit can be off by tens of cm⁻¹, and can hide a weak instability. A mode can be low because its atoms are heavy, so these shares needn't show which atom is held most loosely.", "A separate calculation of its harmonic spectrum, by frozen waves, found no imaginary mode at its own wavevectors."]}, "run_times": {"this_property": ["Drawing of randomly displaced supercells: 1 s on 4 vCPUs (Intel Xeon).", "Our DFT code, r²SCAN+rVV10 single point, 122 runs: from 11 s (48 atoms, 4 k-points) to 90 s (60 atoms, 24 k-points) on 16 vCPUs, summing to 45 min.", "Our DFT code, r²SCAN DFPT permittivity and Born charges with their ground state (12 atoms, 96 k-points, 96-point k-mesh for the field's response in a reduced basis): 6.2 min on 16 vCPUs (AMD EPYC).", "phono3py and FourPhonon, phonon Boltzmann transport with three-phonon scattering and randomly sampled four-phonon processes, after a fit of force constants to given forces (12 atoms, 750 three-phonon q-points): 4.6 min on 16 vCPUs (Intel Xeon).", "Together these used 15 vCPU-hours."]}}